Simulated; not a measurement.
{"formula": "Cs2MgZnAs2", "space_group": "Ibam", "property": "refractive index and optical absorption", "method": {"name": "r²SCAN+rVV10 by independent particles, moved to HSE06's gap, without excitons, local fields, phonons or spin–orbit coupling", "program": "dft", "known_error": "In our tests on 54 crystals with direct gaps over 1.2 eV, it missed the refractive index measured below the gap by 3% on average, while Abbe numbers were about a quarter too high, and absorption near the edge was often only half the measured."}, "notes": ["The onsets share the error of HSE06's gap. In our tests on 150 semiconductors to which it gave 1 to 4 eV, HSE06 missed the measured gap by 0.3 eV on average, and was up to about 1 eV too narrow in ionic ones."], "caution": "Some of these results are doubtful; see the notes after them.", "structure": {"cell": {"a": 6.332, "b": 17.154, "c": 6.372}, "sites": [["Cs", "8j", 0.2462, 0.3227, 0], ["Mg", "4a", 0, 0, 0.25], ["Zn", "4b", 0.5, 0, 0.25], ["As", "8j", 0.2393, 0.5828, 0]], "relaxed_in": "r²SCAN+rVV10", "starting_structure": "a calculated one from the Alexandria database"}, "values": {"refractive_index_at_long_wavelengths": 2.74, "electronic_permittivity": 7.51, "refractive_index_at_589_nm": 3.22, "refractive_index_at_589_nm_by_polarisation": {"along a": 3.31, "along b": 2.97, "along c": 3.35}, "birefringence_at_long_wavelengths": 0.16, "birefringence_at_589_nm": 0.381, "abbe_number": null, "onset_of_direct_absorption_at_1_per_μm_eV": 2.0, "onset_above_band_gap_eV": 0.74, "onset_of_direct_absorption_at_10_per_μm_eV": 2.68, "direct_absorption_at_589_nm_per_μm": 2.9, "efficiency_of_an_ideal_solar_cell_0.5_μm_thick_by_direct_absorption_percent": 16.6}, "ground_state": {"method": "r²SCAN+rVV10", "program": "dft", "energy_above_hull_meV_per_atom": 14, "magnetic_order": "none"}, "notes_on_the_results": {"notes": ["Every transition is moved up by 0.34 eV, which makes the least direct gap 1.30 eV, as in HSE06. The band gap in HSE06 is 1.26 eV, and without phonons nothing is absorbed between the two.", "The transition across r²SCAN+rVV10's least direct gap, at Γ, is forbidden or nearly so: its Kane energy 2|p|²/m is under 0.01 eV. The first transition at that point whose mean Kane energy is 1 eV or more lies 0.73 eV higher.", "Direct absorption that is under 1 per μm, but can still matter in a thick piece, begins at the least direct gap of 1.30 eV.", "Some polarisation reaches 1 per μm at 1.91 eV, and at 2.63 eV all of them do, a spread of 0.72 eV. By axis, it is first reached at 1.91 eV along a, 2.63 eV along b and 1.91 eV along c.", "Up to 8 eV, the mean ε₂, smoothed by 0.1 eV, has a peak of 13 at 4.6 eV.", "Light of 589 nm lies above the direct gap, so the index there is the real part of a complex one, which we haven't tested and which can change fast with the wavelength. The mean index rises by 0.3697 from 656 to 486 nm, for an Abbe number of 6.0, which doesn't count, since the crystal absorbs at or near those wavelengths.", "Sunlight (AM1.5G) offers 37.2 mA/cm² above the band gap of 1.26 eV, of which a film 500 nm thick on a mirror, with no reflection at its front, absorbs 19.1. With only the radiative loss of a perfect absorber with that gap, a film's efficiency would be 16.6%.", "Spin–orbit coupling, which is left out, narrows the band gap by 0.09 eV, and may move the onsets by as much.", "The remaining notes are on the crystal's structure and ground state.", "The crystal's strongest bonds, judged by their lengths, formed layers before its relaxation, and now form a three-dimensional network.", "At its size, the gap in r²SCAN+rVV10 is typically 20 to 40% too narrow, by our tests, and can be under half the real one."]}, "run_times": {"this_property": ["HSE06 single point with band energies (12 atoms, 64 k-points, bands at 1 k-point): 24 s on 16 vCPUs (AMD EPYC).", "r²SCAN+rVV10 single point with independent-particle optics (12 atoms, 120 k-points, 60-point k-mesh for the optics, 132 bands, k·p interpolation between the k-points): 93 s on 4 vCPUs (Intel Xeon).", "r²SCAN+rVV10 single point with independent-particle optics (12 atoms, 120 k-points, 1 k-point for the optics, 20 empty bands): 56 s on 4 vCPUs (Intel Xeon).", "Together these used 16 vCPU-minutes."]}}